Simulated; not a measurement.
{"formula": "Tl2ZnSnS4", "space_group": "I-42m", "property": "Mössbauer parameters", "of": {"nucleus": "119Sn"}, "method": {"name": "r²SCAN+rVV10", "program": "dft", "known_error": "In our tests its isomer shifts missed 27 measured ones by 0.12 mm/s on average, and its splittings were typically a quarter off, and too large for tin(II)."}, "notes": ["The parameters are for atoms at rest. Velocities are for the γ ray of 23.87 keV. The splitting has the sign of eQVzz, for the excited level's tabulated quadrupole moment Q of −132 mb (Stone, IAEA, INDC(NDS)-0833, 2021).", "The isomer shift is against CaSnO₃ or SnO₂, from the density at the nucleus by a straight line that is fitted to the measured shifts of 27 sites. How well it ranks similar crystals hasn't been tested.", "Spin–orbit coupling is left out, which can move the gradients at and beside Tl and Sn. In our tests it moved some heavy elements' by next to nothing, and Bi's in Bi₂Se₃ by over half.", "The remaining notes are on the crystal's structure and ground state.", "Without spin–orbit coupling, a narrow gap in r²SCAN+rVV10 of a compound of Sb, Te, Hg or Tl can be too wide as well as too narrow.", "With spin–orbit coupling a gap in r²SCAN+rVV10 is usually too narrow, so it needn't be nearer the real one than the gap without."], "values": {"sites": {"Sn": {"isomer_shift_mm_per_s": 1.37, "quadrupole_splitting_mm_per_s": 0.44, "Vzz_1e21_V_per_m2": -5.32, "asymmetry": 0, "Vzz_axis": "along c"}}}, "structure": {"cell": {"a": 7.788, "c": 6.404}, "sites": [["Tl", "4c", 0, 0.5, 0], ["Zn", "2a", 0, 0, 0], ["Sn", "2b", 0, 0, 0.5], ["S", "8i", 0.1624, 0.1624, 0.2465]], "relaxed_in": "r²SCAN+rVV10", "starting_structure": "a calculated one, made by putting other elements into a structure from the Materials Project or the Crystallography Open Database and relaxing it with the learned potential PET-OMat"}, "ground_state": {"method": "r²SCAN+rVV10", "program": "dft", "energy_above_hull_meV_per_atom": 30, "magnetic_order": "none"}, "notes_on_the_results": {"notes": ["By Löwdin's projections, Sn's valence shell holds 1.17 s and 1.98 p electrons, of which the p orbital along the axis of Vzz holds 0.69 electrons, and the two across it 0.65 each on average. These counts move charge from anions to cations, so they compare only between sites with like neighbours, and to about 0.03 electron. In our tests an imbalance of under 0.2 electron followed the gradient poorly. In a few test crystals an s electron was worth about +3.6 mm/s of shift, and a p electron −0.4."]}, "run_times": {"this_property": ["r²SCAN+rVV10 single point with electric field gradients (8 atoms, 192 k-points): 37 s on 4 vCPUs (Intel Xeon).", "r²SCAN+rVV10 single point (8 atoms, 192 k-points): 35 s on 4 vCPUs (Intel Xeon).", "Together these used 4.8 vCPU-minutes."]}}